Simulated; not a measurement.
{"formula": "C24H16Cl2CuN2O4", "space_group": "P-1", "property": "relaxed structure and formation energy", "method": {"name": "r²SCAN+rVV10", "program": "dft", "known_error": "On molecular and organic crystals with hydrogen in our tests, none with a Hubbard U, it put 14 formation energies 0.1 eV per atom below their measured enthalpies, and made volumes 5% too small, on average. Its competing phases and elements may have used one too. Put on one zero, their energies agreed within 0.13 meV per atom in nine of ten, but about one magnetic run in fifty ended in another state."}, "notes": ["The hull is built from a list of measured and predicted phases of these elements, in the same method. Most of those were relaxed by a learned potential and then loosely by DFT, which in a few left the potential's cell as it was.", "In our tests the cohesive energies of 22 transition metals missed by 0.4 eV per atom on average, and a compound carries its elements' errors in proportion.", "The formation energy leaves out zero-point energy, which matters with so much hydrogen.", "An organic compound can lie far above the hull and still keep, since its bonds change only over high barriers.", "The groups are judged by their atoms' distances, and leave out bonds to metals.", "A label such as H1 counts that element's sites, in the structure's order.", "The formation energy is relative to N₂ molecules, H₂ molecules, fcc Cu, graphite, O₂ molecules and Cl₂ molecules.", "Our list of phases has no other structure of this formula, so none was compared.", "r²SCAN binds monovalent Cu in oxides too weakly against divalent Cu and the metal, by about 0.1 eV for each Cu atom in our test against measurement. So it makes Cu₂O unstable against CuO and Cu, though the real one is stable.", "Without a U, the gap in r²SCAN+rVV10 of a compound with moments on an open d shell can be several times too narrow.", "r²SCAN+rVV10 can choose the wrong magnetic order, or give one to a crystal that really has none."], "caution": "Some of these results are doubtful; see the notes after them.", "structure": {"cell": {"a": 5.196, "b": 8.997, "c": 11.847, "alpha": 108.26, "beta": 87.58, "gamma": 100.14}, "sites": [["N", "2i", 0.2009, 0.8224, 0.9931], ["H", "2i", 0.0428, 0.3384, 0.1384], ["H", "2i", -0.0237, 0.0804, 0.4497], ["H", "2i", 0.1583, 0.432, 0.8563], ["H", "2i", 0.1569, 0.5881, 0.5517], ["H", "2i", 0.2474, 0.191, 0.636], ["H", "2i", 0.3127, 0.2471, 0.8667], ["H", "2i", 0.4246, 0.7073, 0.7368], ["H", "2i", 0.4732, 0.964, 0.1225], ["Cu", "1a", 0, 0, 0], ["C", "2i", 0.1208, 0.6749, 0.9196], ["C", "2i", 0.1024, 0.0982, 0.2338], ["C", "2i", 0.1679, 0.1512, 0.4508], ["C", "2i", 0.2353, 0.547, 0.9182], ["C", "2i", 0.2608, 0.1774, 0.3454], ["C", "2i", 0.3457, 0.6616, 0.5517], ["C", "2i", 0.3167, 0.2147, 0.5547], ["C", "2i", 0.4048, 0.8444, 0.0658], ["C", "2i", 0.441, 0.6923, 0.4485], ["C", "2i", 0.4407, 0.5673, 0.9971], ["C", "2i", 0.4736, 0.2782, 0.9293], ["C", "2i", 0.4959, 0.7281, 0.6549], ["O", "2i", 0.1007, -0.0017, 0.7682], ["O", "2i", 0.1964, 0.1339, 0.1409], ["Cl", "2i", 0.2524, 0.6107, 0.3187]], "relaxed_in": "r²SCAN+rVV10", "before_relaxation": {"source": "a measured one from the Crystallography Open Database", "space_group": "P-1", "cell": {"a": 5.4, "b": 8.936, "c": 12.019, "alpha": 103.17, "beta": 94.31, "gamma": 100.11}, "sites": [["N", "2i", 0.196, 0.8205, 0.9943], ["H", "2i", 0.0294, 0.3327, 0.1314], ["H", "2i", 0.0681, 0.0551, 0.4355], ["H", "2i", 0.1634, 0.4594, 0.8674], ["H", "2i", 0.1867, 0.6035, 0.5458], ["H", "2i", 0.3171, 0.1634, 0.6097], ["H", "2i", 0.3306, 0.2702, 0.8755], ["H", "2i", 0.4355, 0.714, 0.7201], ["H", "2i", 0.4697, 0.9332, 0.1161], ["Cu", "1a", 0, 0, 0], ["C", "2i", 0.1127, 0.6803, 0.9213], ["C", "2i", 0.1301, 0.0823, 0.2267], ["C", "2i", 0.2202, 0.1241, 0.4384], ["C", "2i", 0.2279, 0.5544, 0.9205], ["C", "2i", 0.2918, 0.158, 0.3392], ["C", "2i", 0.3388, 0.6729, 0.5494], ["C", "2i", 0.3676, 0.1894, 0.5431], ["C", "2i", 0.404, 0.8355, 0.0666], ["C", "2i", 0.416, 0.7093, 0.4531], ["C", "2i", 0.4383, 0.5674, 0.9977], ["C", "2i", 0.4731, 0.2865, 0.9285], ["C", "2i", 0.4879, 0.7398, 0.6538], ["O", "2i", 0.0678, 0.0108, 0.7779], ["O", "2i", 0.2137, 0.1206, 0.1384], ["Cl", "2i", 0.2298, 0.6245, 0.3214]]}}, "values": {"formation_energy_eV_per_atom": -0.16, "energy_above_hull_meV_per_atom": 274, "cohesive_energy_eV_per_atom": 5.27, "band_gap_eV": 1.7, "gap_is_direct": false, "least_direct_gap_eV": 1.73, "density_g_per_cm3": 1.7, "volume_Å3_per_atom": 10.56, "magnetic_order": "ferromagnetic", "kind_of_order_is_decided_in_this_method": false, "net_moment_μB_per_formula_unit": 1.0, "covalent_groups_of_non_metals_per_formula_unit": {"C10H8N2": 1, "C7H4ClO2": 2}, "dimensions_of_bonding": 1, "is_polar": false, "nearest_neighbours_Å": {"H–C": 1.08, "C–O": 1.24, "N–C": 1.34, "C–C": 1.38, "C–Cl": 1.74, "Cu–O": 1.93}, "neighbours": {"N": "2 C at 1.34 Å (118° apart) and 1 Cu at 2.04 Å", "H1, H2, H3, H4, H5, H6, H7 and H8": "1 C at 1.08 Å", "Cu": "2 O at 1.93 Å and 2 N at 2.04 Å [CuO₂N₂ square]", "C1 and C8": "1 H at 1.08 Å, 1 N at 1.34 Å and 1 C at 1.38 Å (N–C–C 123°)", "C2": "2 O at 1.24 and 1.29 Å (123° apart) and 1 C at 1.49 Å", "C3, C4, C6, C7, C11 and C12": "1 H at 1.08 Å and 2 C at 1.38 to 1.40 Å (C–C–C 118 to 121°)", "C5 and C10": "3 C at 1.39 to 1.49 Å", "C9": "2 C at 1.39 Å (122° apart) and 1 Cl at 1.74 Å", "O1": "1 C at 1.24 Å", "O2": "1 C at 1.29 Å and 1 Cu at 1.93 Å (C–O–Cu 111°)", "Cl": "1 C at 1.74 Å"}, "lowest_mixture_of_other_formulas": [{"formula": "C", "share_of_atoms": 0.49}, {"formula": "H2O", "space_group": "R-3", "share_of_atoms": 0.245, "formation_energy_eV_per_atom": -1.067, "structure_is_from": "the Materials Project"}, {"formula": "NH4Cl", "space_group": "P-43m", "share_of_atoms": 0.245, "formation_energy_eV_per_atom": -0.706, "structure_is_from": "the Materials Project"}, {"formula": "Cu", "share_of_atoms": 0.02}], "energy_above_that_mixture_meV_per_atom": 274}, "measured": ["Measured at an unlisted temperature: a = 5.400 Å, b = 8.936 Å, c = 12.019 Å, α = 103.17°, β = 94.31° and γ = 100.11° (Xue et al., Acta Crystallographica E, 2006; COD 2210801). The relaxed volume is 6.2% smaller. In the measured cell, the relaxed fractional coordinates put the farthest atom 0.60 Å from its measured place. One C atom's 2 nearest C in the measured crystal lie at a mean of 1.34 Å, and in the relaxed one the same atoms lie at a mean of 1.39 Å. Either the calculation or the measurement may be at fault, since published coordinates are often much less sure than the cell."], "notes_on_the_results": {"notes": ["DFT reaches this structure both by itself and after a learned potential has taken the relaxation's first steps. No distortion of lower symmetry was looked for, except any that an order of spins or orbitals brings, so the crystal may be unstable against one.", "Another state ties with parallel spins, which are shown by convention.", "The lowest orders that were compared lie within 1 meV per magnetic atom of each other, so in this method the crystal would order only below about 10 K, if at all, unless other pairs of spins couple more strongly.", "Its volume ends 6% smaller than in the measured structure from which it began. The calculation leaves out thermal and zero-point expansion.", "The strongest bonds, judged by their lengths, form chains, and the shortest contact between those is H–H at 2.17 Å. Between atoms other than H it is C–O at 3.05 Å.", "The magnetic order is undecided, since the lowest states are too close to rank with confidence.", "The band gap is indirect, from the zone-boundary point k = (0.5, 0, 0) to the zone-boundary point k = (0, 0, 0.5). Both edges of the gap belong to the majority spin. The least direct gap within one spin lies at Γ. Here k is in the reciprocal axes of the conventional cell."]}, "run_times": {"relaxation_and_ground_state": ["The learned potential PET-MAD, first guess at the structure, which DFT may not use (49 atoms): 33 s on 4 vCPUs (Intel Xeon).", "r²SCAN+rVV10 single point, 21 runs: from 8 s (49 atoms, 12 k-points, light settings) to 36 s (98 atoms, 18 k-points, spin-polarised, light settings) on 16 vCPUs (AMD EPYC), summing to 6.1 min.", "r²SCAN+rVV10 relaxation, 9 runs (spin-polarised): from 15 s (49 atoms, 12 k-points, 2 steps) to 97 s (98 atoms, 12 k-points, 16 steps) on 16 vCPUs (AMD EPYC), summing to 7.2 min.", "r²SCAN+rVV10 single point with band energies, 2 runs (49 atoms, 96 k-points, spin-polarised): 53 s (bands at 60 k-points) and 71 s (bands at 111 k-points) on 16 vCPUs (AMD EPYC).", "Together these used 4.1 vCPU-hours."]}}